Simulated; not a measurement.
{"material": "Al₃Sc(111) on B-ended HfB₂(0001) (aluminium diboride structure)", "family": "metal films on borides", "design": {"metal": "Al3Sc(111)", "substrate": "HfB2(0001):B"}, "interface": "Al₃Sc(111) on B-ended HfB₂(0001) (aluminium diboride structure)", "metal_structure": "L1₂", "model": "A clean film on a clean face, at 0 K. It is strained to a common cell with at least six of its atoms to a layer, and never to a smaller one or a multiple of that, even where the two lattices match, so it usually meets the face at many different sites. The work of adhesion is the work to part them, or twice the metal's surface energy if that is less. The contact angle follows from it by the Young–Dupré equation.", "method": "r²SCAN+rVV10 with PAW at 450 eV, in the DFT code. The learned potential PET-MAD searched for the face's reconstruction and the film's placing, and DFT relaxed the lowest that it found, with the ceramic's lower half held and the film's outer layers rigid. There is no dipole correction. Each material's crystal and surface energy, and an insulator's band edges, were calculated once beforehand, and aren't among this design's timed runs.", "check_against_measurements": {"summary": "The work of adhesion was compared with published wetting, mostly read at second hand (Samsonov 1973, Passerone 2006 and 2007, and others). Nearly all is of liquid drops, whose works were divided by 0.78, the median ratio of the liquids' measured tensions to the calculated surface energies. On 18 pairs, changes were 1.21 J/m² off, against 1.36 for predicting none. All 18 were calculated to wet fully, though 13 were measured at over 90°, perhaps on oxidised faces. Each value is then twice the metal's surface energy, whatever the substrate. With one disputed pair, Cu on TiB₂, the method is no better than predicting no change. The height is unchecked. Those pairs are all on TiB₂, ZrB₂ and HfB₂, so the other borides are unchecked, as are films of Sb, Bi and compounds.", "properties": {"work of adhesion": {"bar": "missed, with an error in a change of 1.21 J/m² where at most 0.45 was allowed, and 55% of signs right where 80% were needed", "least_change_taken_as_resolved": "1.3 J/m²"}}}, "warnings": ["The film is perfectly ordered, and none of its elements is let gather at a face. Its contact angle is only formal."], "work_of_adhesion_J_per_m2": 3.0, "work_to_part_J_per_m2": 3.73, "work_to_part_before_sides_relax_J_per_m2": 4.13, "work_to_part_by_PET_MAD_J_per_m2": 3.03, "contact_angle_degrees": 0, "metal_surface_energy_J_per_m2": 1.5, "ceramic_surface_energy_mean_of_both_faces_J_per_m2": 4.41, "first_layer_above_highest_ceramic_atom_angstrom": 1.93, "first_layer_to_nearest_ceramic_atom": {"Al–Hf": {"least_angstrom": 3.41, "mean_angstrom": 3.93}, "Al–B": {"least_angstrom": 2.19, "mean_angstrom": 2.28}, "Sc–Hf": {"least_angstrom": 3.66, "mean_angstrom": 3.89}, "Sc–B": {"least_angstrom": 2.32, "mean_angstrom": 2.37}}, "in_the_top_angstrom_of_a_cell_of_the_bare_face": "2 B", "area_angstrom2": 110.5, "film_principal_strains": [-0.0212, -0.0212], "angle_as_laid_between_film_shortest_in_plane_bond_and_face_shortest_repeat_degrees": 13.9, "k_mesh": [3, 3, 1], "crystals": ["Al₃Sc is indexed in Pm-3m, with a = 4.079 Å, as DFT relaxed it. It started from the Materials Project's entry mp-2121, which PET-MAD relaxed first."], "structure_relaxed_by_PET_MAD": {"cell_angstrom": [[-10.963, 2.713, 0.0], [3.132, -10.851, 0.0], [0.0, 0.0, 28.752]], "elements": ["Hf", "Hf", "Hf", "Hf", "Hf", "Hf", "Hf", "Hf", "Hf", "Hf", "Hf", "Hf", "Hf", "B", "B", "B", "B", "B", "B", "B", "B", "B", "B", "B", "B", "B", "B", "B", "B", "B", "B", "B", "B", "B", "B", "B", "B", "B", "B", "Hf", "Hf", "Hf", "Hf", "Hf", "Hf", "Hf", "Hf", "Hf", "Hf", "Hf", "Hf", "Hf", "B", "B", "B", "B", "B", "B", "B", "B", "B", "B", "B", "B", "B", "B", "B", "B", "B", "B", "B", "B", "B", "B", "B", "B", "B", "B", "Hf", "Hf", "Hf", "Hf", "Hf", "Hf", "Hf", "Hf", "Hf", "Hf", "Hf", "Hf", "Hf", "B", "B", "B", "B", "B", "B", "B", "B", "B", "B", "B", "B", "B", "B", "B", "B", "B", "B", "B", "B", "B", "B", "B", "B", "B", "B", "Al", "Al", "Al", "Al", "Al", "Al", "Al", "Al", "Al", "Al", "Al", "Al", "Sc", "Sc", "Sc", "Sc", "Al", "Al", "Al", "Al", "Al", "Al", "Al", "Al", "Al", "Al", "Al", "Al", "Sc", "Sc", "Sc", "Sc", "Al", "Al", "Al", "Al", "Al", "Al", "Al", "Al", "Al", "Al", "Al", "Al", "Sc", "Sc", "Sc", "Sc", "Al", "Al", "Al", "Al", "Al", "Al", "Al", "Al", "Al", "Al", "Al", "Al", "Sc", "Sc", "Sc", "Sc"], "positions_angstrom": [[-4.698, -8.138, 5.5], [-6.264, -5.425, 5.5], [-7.831, -2.713, 5.5], [-9.397, 0.0, 5.5], [-1.566, -8.138, 5.5], [-3.132, -5.425, 5.5], [-4.698, -2.713, 5.5], [-6.264, 0.0, 5.5], [1.566, -8.138, 5.5], [0.0, -5.425, 5.5], [-1.566, -2.713, 5.5], [-3.132, 0.0, 5.5], [-7.831, -8.138, 5.5], [-4.698, -6.33, 7.176], [-6.264, -3.617, 7.176], [-7.83, -0.904, 7.176], [-9.396, 1.808, 7.176], [-1.566, -6.33, 7.176], [-3.132, -3.617, 7.176], [-4.698, -0.904, 7.176], [-3.132, -9.042, 7.176], [1.567, -6.33, 7.176], [0.001, -3.617, 7.176], [-1.566, -0.904, 7.176], [0.001, -9.042, 7.176], [-7.83, -6.33, 7.176], [-3.133, -7.233, 7.176], [-4.699, -4.521, 7.176], [-6.265, -1.808, 7.176], [-7.831, 0.905, 7.176], [-0.0, -7.233, 7.176], [-1.567, -4.521, 7.176], [-3.133, -1.808, 7.176], [-4.699, 0.905, 7.176], [-7.831, -4.521, 7.176], [-9.398, -1.808, 7.176], [-0.0, -1.808, 7.176], [1.566, -9.946, 7.176], [-6.265, -7.233, 7.176], [-4.698, -8.138, 8.914], [-6.265, -5.425, 8.914], [-7.831, -2.713, 8.914], [-9.397, -0.0, 8.914], [-1.566, -8.138, 8.914], [-3.132, -5.425, 8.914], [-4.698, -2.713, 8.914], [-6.265, -0.0, 8.914], [1.566, -8.138, 8.914], [0.0, -5.425, 8.914], [-1.566, -2.713, 8.914], [-3.132, -0.0, 8.914], [0.0, 0.0, 8.914], [-4.696, -6.332, 10.663], [-6.259, -3.614, 10.653], [-7.83, -0.906, 10.663], [-9.393, 1.8, 10.658], [-1.572, -6.329, 10.657], [-3.131, -3.613, 10.657], [-4.697, -0.899, 10.661], [-3.135, -9.044, 10.671], [1.57, -6.33, 10.65], [0.002, -3.623, 10.657], [-1.561, -0.906, 10.651], [0.001, -9.044, 10.651], [-7.822, -6.332, 10.646], [-3.136, -7.234, 10.646], [-4.698, -4.514, 10.659], [-6.261, -1.806, 10.663], [-7.832, 0.9, 10.657], [0.004, -7.234, 10.653], [-1.567, -4.521, 10.65], [-3.13, -1.803, 10.655], [-4.697, 0.904, 10.652], [-7.821, -4.522, 10.667], [-9.395, -1.813, 10.659], [0.004, -1.814, 10.658], [1.576, -9.948, 10.656], [-6.262, -7.236, 10.664], [-4.711, -8.143, 12.407], [-6.242, -5.424, 12.406], [-7.819, -2.72, 12.405], [-9.398, -0.018, 12.41], [-1.568, -8.13, 12.378], [-3.144, -5.416, 12.388], [-4.691, -2.69, 12.404], [-6.27, 0.012, 12.416], [1.58, -8.141, 12.376], [-0.012, -5.439, 12.387], [-1.564, -2.709, 12.385], [-3.11, 0.019, 12.389], [0.017, -0.01, 12.389], [-4.647, -6.331, 14.231], [-6.244, -3.581, 14.042], [-7.852, -0.936, 14.156], [-9.387, 1.761, 14.161], [-1.61, -6.337, 14.138], [-3.128, -3.561, 14.172], [-4.673, -0.82, 14.131], [-3.14, -9.034, 14.246], [1.566, -6.371, 14.018], [-0.042, -3.687, 14.127], [-1.522, -0.889, 14.093], [0.019, -9.024, 14.11], [-7.816, -6.323, 13.979], [-3.131, -7.24, 13.988], [-4.707, -4.464, 14.177], [-6.238, -1.788, 14.157], [-7.852, 0.867, 14.071], [-0.007, -7.245, 14.113], [-1.605, -4.53, 14.051], [-3.09, -1.738, 14.115], [-4.671, 0.945, 14.02], [-7.799, -4.528, 14.219], [-9.409, -1.894, 14.136], [0.002, -1.855, 14.2], [1.617, -9.924, 14.14], [-6.304, -7.241, 14.21], [-16.452, -4.026, 16.261], [-17.976, 1.426, 16.224], [-10.945, -5.341, 16.243], [-12.534, 0.0, 15.788], [-17.303, -1.421, 16.158], [-18.655, 4.138, 16.193], [-11.686, -2.643, 16.008], [-13.371, 2.717, 16.005], [-14.491, -2.104, 16.052], [-16.047, 3.37, 16.146], [-9.036, -3.325, 16.154], [-10.582, 2.139, 16.056], [-8.274, -6.078, 16.247], [-9.687, -0.49, 16.095], [-13.65, -4.713, 16.279], [-15.339, 0.549, 16.124], [-11.745, 3.156, 18.504], [-10.177, -2.205, 18.474], [-17.193, 4.527, 18.561], [-15.658, -0.922, 18.496], [-9.398, -4.929, 18.539], [-10.958, 0.488, 18.47], [-14.866, -3.582, 18.55], [-16.419, 1.814, 18.528], [-6.657, -5.638, 18.544], [-8.188, -0.197, 18.522], [-12.105, -4.241, 18.547], [-13.686, 1.139, 18.459], [-14.463, 3.851, 18.501], [-12.917, -1.532, 18.433], [-8.984, 2.49, 18.529], [-7.434, -2.911, 18.527], [-7.815, -4.498, 20.897], [-9.381, 0.928, 20.897], [-13.297, -3.141, 20.897], [-14.863, 2.284, 20.897], [-7.032, -7.21, 20.897], [-8.598, -1.785, 20.897], [-12.514, -5.854, 20.897], [-14.08, -0.429, 20.897], [-9.773, -6.532, 20.897], [-11.339, -1.107, 20.897], [-15.254, -5.176, 20.897], [-16.821, 0.25, 20.897], [-16.038, -2.463, 20.897], [-17.604, 2.962, 20.897], [-10.556, -3.82, 20.897], [-12.122, 1.606, 20.897], [-16.429, -4.046, 23.252], [-17.995, 1.38, 23.252], [-10.948, -5.402, 23.252], [-12.514, 0.023, 23.252], [-17.212, -1.333, 23.252], [-18.778, 4.092, 23.252], [-11.731, -2.689, 23.252], [-13.297, 2.736, 23.252], [-14.471, -2.011, 23.252], [-16.038, 3.414, 23.252], [-8.99, -3.368, 23.252], [-10.556, 2.058, 23.252], [-8.207, -6.08, 23.252], [-9.773, -0.655, 23.252], [-13.688, -4.724, 23.252], [-15.254, 0.702, 23.252]]}, "structure_relaxed_by_DFT": {"cell_angstrom": [[-10.963, 2.713, 0.0], [3.132, -10.851, 0.0], [0.0, 0.0, 28.752]], "elements": ["Hf", "Hf", "Hf", "Hf", "Hf", "Hf", "Hf", "Hf", "Hf", "Hf", "Hf", "Hf", "Hf", "B", "B", "B", "B", "B", "B", "B", "B", "B", "B", "B", "B", "B", "B", "B", "B", "B", "B", "B", "B", "B", "B", "B", "B", "B", "B", "Hf", "Hf", "Hf", "Hf", "Hf", "Hf", "Hf", "Hf", "Hf", "Hf", "Hf", "Hf", "Hf", "B", "B", "B", "B", "B", "B", "B", "B", "B", "B", "B", "B", "B", "B", "B", "B", "B", "B", "B", "B", "B", "B", "B", "B", "B", "B", "Hf", "Hf", "Hf", "Hf", "Hf", "Hf", "Hf", "Hf", "Hf", "Hf", "Hf", "Hf", "Hf", "B", "B", "B", "B", "B", "B", "B", "B", "B", "B", "B", "B", "B", "B", "B", "B", "B", "B", "B", "B", "B", "B", "B", "B", "B", "B", "Al", "Al", "Al", "Al", "Al", "Al", "Al", "Al", "Al", "Al", "Al", "Al", "Sc", "Sc", "Sc", "Sc", "Al", "Al", "Al", "Al", "Al", "Al", "Al", "Al", "Al", "Al", "Al", "Al", "Sc", "Sc", "Sc", "Sc", "Al", "Al", "Al", "Al", "Al", "Al", "Al", "Al", "Al", "Al", "Al", "Al", "Sc", "Sc", "Sc", "Sc", "Al", "Al", "Al", "Al", "Al", "Al", "Al", "Al", "Al", "Al", "Al", "Al", "Sc", "Sc", "Sc", "Sc"], "positions_angstrom": [[-4.698, -8.138, 5.5], [-6.264, -5.425, 5.5], [-7.831, -2.713, 5.5], [-9.397, 0.0, 5.5], [-1.566, -8.138, 5.5], [-3.132, -5.425, 5.5], [-4.698, -2.713, 5.5], [-6.264, 0.0, 5.5], [1.566, -8.138, 5.5], [0.0, -5.425, 5.5], [-1.566, -2.713, 5.5], [-3.132, 0.0, 5.5], [-7.831, -8.138, 5.5], [-4.698, -6.33, 7.176], [-6.264, -3.617, 7.176], [-7.83, -0.904, 7.176], [-9.396, 1.808, 7.176], [-1.566, -6.33, 7.176], [-3.132, -3.617, 7.176], [-4.698, -0.904, 7.176], [-3.132, -9.042, 7.176], [1.567, -6.33, 7.176], [0.001, -3.617, 7.176], [-1.566, -0.904, 7.176], [0.001, -9.042, 7.176], [-7.83, -6.33, 7.176], [-3.133, -7.233, 7.176], [-4.699, -4.521, 7.176], [-6.265, -1.808, 7.176], [-7.831, 0.905, 7.176], [-0.0, -7.233, 7.176], [-1.567, -4.521, 7.176], [-3.133, -1.808, 7.176], [-4.699, 0.905, 7.176], [-7.831, -4.521, 7.176], [-9.398, -1.808, 7.176], [-0.0, -1.808, 7.176], [1.566, -9.946, 7.176], [-6.265, -7.233, 7.176], [-4.698, -8.138, 8.914], [-6.265, -5.425, 8.914], [-7.831, -2.713, 8.914], [-9.397, 0.0, 8.914], [-1.566, -8.138, 8.914], [-3.132, -5.425, 8.914], [-4.698, -2.713, 8.914], [-6.265, 0.0, 8.914], [1.566, -8.138, 8.914], [0.0, -5.425, 8.914], [-1.566, -2.713, 8.914], [-3.132, 0.0, 8.914], [0.0, 0.0, 8.914], [-4.698, -6.331, 10.654], [-6.254, -3.611, 10.651], [-7.832, -0.906, 10.656], [-9.394, 1.797, 10.654], [-1.573, -6.328, 10.646], [-3.133, -3.612, 10.649], [-4.702, -0.898, 10.651], [-3.14, -9.043, 10.658], [1.57, -6.329, 10.638], [0.002, -3.622, 10.646], [-1.565, -0.906, 10.637], [-0.0, -9.04, 10.644], [-7.822, -6.331, 10.639], [-3.139, -7.233, 10.64], [-4.699, -4.511, 10.654], [-6.264, -1.807, 10.656], [-7.84, 0.899, 10.653], [0.002, -7.236, 10.643], [-1.566, -4.52, 10.636], [-3.133, -1.803, 10.645], [-4.702, 0.904, 10.639], [-7.821, -4.52, 10.656], [-9.393, -1.815, 10.651], [0.003, -1.814, 10.649], [1.574, -9.948, 10.644], [-6.265, -7.234, 10.652], [-4.715, -8.143, 12.393], [-6.241, -5.426, 12.392], [-7.814, -2.727, 12.396], [-9.401, -0.02, 12.419], [-1.582, -8.132, 12.369], [-3.142, -5.425, 12.372], [-4.691, -2.693, 12.417], [-6.276, 0.016, 12.398], [1.584, -8.141, 12.367], [-0.011, -5.442, 12.365], [-1.565, -2.713, 12.361], [-3.115, 0.015, 12.364], [0.009, -0.007, 12.371], [-4.662, -6.328, 14.203], [-6.238, -3.574, 14.091], [-7.848, -0.949, 14.138], [-9.401, 1.761, 14.151], [-1.598, -6.338, 14.118], [-3.12, -3.571, 14.158], [-4.671, -0.812, 14.106], [-3.151, -9.038, 14.21], [1.563, -6.368, 14.02], [-0.044, -3.69, 14.113], [-1.54, -0.891, 14.048], [0.012, -9.026, 14.068], [-7.812, -6.33, 13.998], [-3.143, -7.236, 14.009], [-4.699, -4.471, 14.166], [-6.246, -1.766, 14.143], [-7.86, 0.86, 14.105], [-0.004, -7.249, 14.073], [-1.592, -4.534, 14.035], [-3.089, -1.738, 14.097], [-4.681, 0.941, 14.019], [-7.798, -4.531, 14.194], [-9.416, -1.899, 14.111], [-0.012, -1.848, 14.165], [1.6, -9.928, 14.109], [-6.302, -7.243, 14.193], [-16.456, -4.027, 16.27], [-17.995, 1.409, 16.23], [-10.966, -5.365, 16.217], [-12.541, -0.004, 15.775], [-17.336, -1.44, 16.222], [-18.66, 4.156, 16.23], [-11.724, -2.633, 16.061], [-13.325, 2.682, 16.068], [-14.498, -2.094, 16.117], [-16.024, 3.359, 16.159], [-9.05, -3.303, 16.166], [-10.565, 2.146, 16.102], [-8.285, -6.081, 16.255], [-9.666, -0.454, 16.044], [-13.664, -4.716, 16.286], [-15.392, 0.5, 16.054], [-11.751, 3.158, 18.547], [-10.186, -2.176, 18.502], [-17.191, 4.529, 18.592], [-15.67, -0.899, 18.517], [-9.409, -4.921, 18.551], [-10.97, 0.494, 18.474], [-14.884, -3.589, 18.588], [-16.414, 1.805, 18.543], [-6.676, -5.645, 18.584], [-8.21, -0.199, 18.549], [-12.124, -4.238, 18.567], [-13.703, 1.14, 18.471], [-14.466, 3.868, 18.504], [-12.934, -1.545, 18.454], [-8.978, 2.492, 18.54], [-7.45, -2.908, 18.54], [-7.825, -4.497, 20.927], [-9.391, 0.928, 20.927], [-13.306, -3.141, 20.927], [-14.872, 2.285, 20.927], [-7.042, -7.21, 20.927], [-8.608, -1.784, 20.927], [-12.523, -5.854, 20.927], [-14.089, -0.428, 20.927], [-9.782, -6.532, 20.927], [-11.349, -1.106, 20.927], [-15.264, -5.175, 20.927], [-16.83, 0.25, 20.927], [-16.047, -2.463, 20.927], [-17.613, 2.963, 20.927], [-10.566, -3.819, 20.927], [-12.132, 1.606, 20.927], [-16.439, -4.045, 23.282], [-18.005, 1.38, 23.282], [-10.957, -5.401, 23.282], [-12.523, 0.024, 23.282], [-17.222, -1.332, 23.282], [-18.788, 4.093, 23.282], [-11.74, -2.689, 23.282], [-13.306, 2.737, 23.282], [-14.481, -2.01, 23.282], [-16.047, 3.415, 23.282], [-8.999, -3.367, 23.282], [-10.565, 2.058, 23.282], [-8.216, -6.08, 23.282], [-9.782, -0.654, 23.282], [-13.698, -4.723, 23.282], [-15.264, 0.702, 23.282]]}, "work_of_adhesion_is_capped": "The calculated work to part is larger than the metal's own work of cohesion, so the work of adhesion is the latter. The work to part is the interface's, and a margin of under about 0.1 J/m² doesn't settle which would break first.", "run_times": ["search of a film's placings with PET-MAD (181 atoms): 63 s on 16 vCPUs (Intel Xeon).", "r²SCAN+rVV10 relaxation of a slab, 5 runs (64 to 181 atoms): 61 to 417 s each on 16 vCPUs (AMD EPYC, Intel Xeon)."]}